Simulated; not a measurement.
{"formula": "CaPdScO4", "space_group": "C2/c", "property": "a calculation that gave no result", "of": {"calculation": "magnetocrystalline anisotropy", "settings": {"functional": "r2SCAN", "self-consistent": false}}, "method": {"name": "magnetocrystalline anisotropy, for the crystal as relaxed in r²SCAN", "program": "dft"}, "notes": ["The remaining notes are on the crystal's structure and ground state.", "r²SCAN can choose the wrong magnetic order, or give one to a crystal that really has none."], "caution": "The crystal's structure or ground state is in some doubt; see the notes after the results.", "structure": {"cell": {"a": 9.493, "b": 7.536, "c": 6.576, "beta": 131.33}, "sites": [["Ca", "4e", 0, 0.4241, 0.25], ["Pd", "4c", 0.25, 0.25, 0], ["Sc", "4a", 0, 0, 0], ["O", "8f", 0.0181, 0.278, 0.9652], ["O", "8f", 0.1891, 0.0131, 0.4316]], "relaxed_in": "r²SCAN", "starting_structure": "a calculated one from the Alexandria database"}, "ground_state": {"method": "r²SCAN", "program": "dft", "energy_above_hull_meV_per_atom": 91, "magnetic_order": "antiferromagnetic"}, "notes_on_the_results": {"notes": ["The anisotropy is not settled, since second variation couldn't be solved, and self-consistent runs alone aren't made for an order of so low a symmetry. The finest k-mesh has 48 points, with a smearing of 0.05 eV.", "The remaining notes are on the crystal's structure and ground state.", "The crystal's relaxation began in space group Imma with 14 atoms in the primitive cell, and didn't keep that symmetry.", "Without a U, the gap in r²SCAN of a compound with moments on an open d shell can be several times too narrow."]}, "run_times": {"this_calculation": ["r²SCAN single point with force-theorem magnetic anisotropy, stopped by an error (28 atoms, 48 k-points, spin-polarised): 2.1 min on 16 vCPUs (Intel Xeon).", "r²SCAN single point (28 atoms, 48 k-points, spin-polarised): 48 s on 16 vCPUs (Intel Xeon).", "pymatgen, Ewald sums of magnetic dipoles: 1 s on 4 vCPUs (Intel Xeon).", "Together these used 47 vCPU-minutes."]}}